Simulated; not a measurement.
{"formula": "Cu5Ga4", "space_group": "P-1", "property": "relaxed structure and formation energy", "method": {"name": "r²SCAN", "program": "dft", "known_error": "On alloys and other crystals with few anions or none in our tests, it missed measured formation enthalpies by 0.05 eV per atom and volumes by 1.5% on average. Its competing phases and elements may have used any of our builds. Put on one zero, their energies agreed within 0.13 meV per atom in nine of ten, but about one magnetic run in fifty ended in another state."}, "notes": ["A learned potential took the relaxation's first steps, and DFT finished it. No distortion of lower symmetry was looked for, except any that an order of spins or orbitals brings, so the crystal may be unstable against one.", "The hull is built from a list of measured and predicted phases of these elements, in the same method. Most of those were relaxed by a learned potential and then loosely by DFT, which in a few left the potential's cell as it was.", "In our tests the cohesive energies of 22 transition metals missed by 0.4 eV per atom on average, and a compound carries its elements' errors in proportion.", "The states at the Fermi level are averaged over about 0.1 eV.", "A label such as Cu1 counts that element's sites, in the structure's order.", "The crystal's structure is within 0.1 Å of space group C2/m.", "The formation energy is relative to fcc Cu and α-Ga.", "Our list of phases has no other structure of this formula, so none was compared."], "values": {"formation_energy_eV_per_atom": -0.023, "energy_above_hull_meV_per_atom": 96, "cohesive_energy_eV_per_atom": 3.45, "band_gap_eV": 0.0, "states_at_fermi_level_per_eV_per_atom": 0.28, "unenhanced_sommerfeld_coefficient_mJ_per_K2_per_mol_of_atoms": 0.65, "density_g_per_cm3": 8.41, "volume_Å3_per_atom": 13.08, "magnetic_order": "none", "dimensions_of_bonding": 3, "is_polar": false, "nearest_neighbours_Å": {"Cu–Ga": 2.53}, "neighbours": {"Cu1": "6 Ga (2 at 2.58, 2 at 2.59 and 2 at 2.61 Å) and 6 Cu (2 at 2.63, 2 at 2.67 and 2 at 2.75 Å) [cuboctahedron]", "Cu2": "8 Ga at 2.59 to 2.73 Å and 4 Cu (2 at 2.62, 1 at 2.65 and 1 at 2.73 Å) [cuboctahedron]", "Cu3": "6 Ga at 2.53 to 2.76 Å and 6 Cu at 2.62 to 2.75 Å [cuboctahedron]", "Ga1": "8 Cu at 2.58 to 2.73 Å and 4 Ga (1 at 2.65, 1 at 2.69 and 2 at 2.71 Å) [cuboctahedron]", "Ga2": "9 Cu at 2.53 to 2.76 Å and 3 Ga (1 at 2.69 and 2 at 2.71 Å) [cuboctahedron]"}, "lowest_mixture_of_other_formulas": [{"formula": "Cu10Ga7", "space_group": "C2/m", "share_of_atoms": 0.63, "formation_energy_eV_per_atom": -0.121, "structure_is_by_analogy": true}, {"formula": "CuGa", "space_group": "C2/m", "share_of_atoms": 0.37, "formation_energy_eV_per_atom": -0.116, "structure_is_from": "our own calculations"}], "energy_above_that_mixture_meV_per_atom": 96}, "structure": {"cell": {"a": 3.678, "b": 4.737, "c": 7.796, "alpha": 96.85, "beta": 103.2, "gamma": 113.6}, "sites": [["Cu", "1a", 0, 0, 0], ["Cu", "2i", 0.1136, 0.78, 0.448], ["Cu", "2i", 0.2237, 0.5576, 0.8869], ["Ga", "2i", 0.3298, 0.3282, 0.331], ["Ga", "2i", 0.4597, 0.1297, 0.7864]], "relaxed_in": "r²SCAN", "before_relaxation": {"source": "a calculated one from the Alexandria database", "space_group": "P-1", "cell": {"a": 3.763, "b": 4.698, "c": 7.95, "alpha": 96.47, "beta": 102.01, "gamma": 113.01}, "sites": [["Cu", "1a", 0, 0, 0], ["Cu", "2i", 0.1153, 0.7803, 0.4467], ["Cu", "2i", 0.2211, 0.555, 0.8859], ["Ga", "2i", 0.3226, 0.3273, 0.3314], ["Ga", "2i", 0.4638, 0.1292, 0.7909]]}}, "notes_on_the_results": {"notes": ["No lower state came from starting with parallel spins."]}, "run_times": {"relaxation_and_ground_state": ["The learned potential PET-MAD, first guess at the structure, which DFT may not use (9 atoms): 12 s on 4 vCPUs (Intel Xeon).", "r²SCAN single point (9 atoms, 90 k-points, spin-polarised): 14 s on 4 vCPUs (AMD EPYC).", "r²SCAN single point, 3 runs (9 atoms, 308 k-points, light settings): from 7 s to 15 s (spin-polarised) on 16 vCPUs (AMD EPYC), summing to 33 s.", "r²SCAN relaxation, 3 runs (9 atoms): from 22 s (320 k-points, 8 steps) to 37 s (880 k-points, 6 steps) on 16 vCPUs, summing to 88 s.", "r²SCAN single point with band energies (9 atoms, 432 k-points, bands at 1,014 k-points): 26 s on 16 vCPUs (AMD EPYC).", "Together these used 41 vCPU-minutes."]}}